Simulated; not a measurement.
{"formula": "SrFePuN3", "space_group": "P2_1/m", "property": "altermagnetism and spin splitting", "method": {"name": "r²SCAN", "program": "dft", "known_error": "Its classing of a given order agreed with a second analysis for all 137 antiferromagnets in our tests, so it is as sure as the calculated order and structure."}, "notes": ["These values belong to the calculated collinear order, which may well not be the real one, and another order would have others.", "In the calculated order, spins are opposed in all of the Fe–Fe pairs at 2.43 Å and in all of the Fe–Pu pairs at 2.98 Å. The real crystal's pattern can be another.", "The values leave out spin–orbit coupling.", "The remaining notes are on the crystal's structure and ground state.", "A partly filled 5f shell has several states in r²SCAN, and a calculation can end in one that is up to 0.1 eV per atom above the lowest, with another gap and another ranking of the magnetic orders.", "The moments on plutonium are the spins alone, without the orbital moment, which opposes the spin and is usually as large or larger. The real moments on plutonium, and their order, may be quite different, or they may vanish.", "r²SCAN puts the filled 5f levels of plutonium too high and the empty ones too low, so the real gap may be much wider than r²SCAN's.", "r²SCAN can choose the wrong magnetic order, or give one to a crystal that really has none."], "caution": "The crystal's structure or ground state is in some doubt; see the notes after the results.", "structure": {"cell": {"a": 7.384, "b": 3.465, "c": 7.623, "beta": 100.8}, "sites": [["Sr", "2e", 0.1761, 0.25, 0.2006], ["Fe", "2e", 0.086, 0.25, 0.5924], ["Pu", "2e", 0.6491, 0.25, 0.1648], ["N", "2e", 0.1377, 0.25, 0.8462], ["N", "2e", 0.5619, 0.25, 0.8671], ["N", "2e", 0.8318, 0.25, 0.4942]], "relaxed_in": "r²SCAN", "starting_structure": "a calculated one from the Alexandria database"}, "values": {"is_altermagnet": false, "largest_spin_moment_within_a_sphere_μB": 3.46}, "ground_state": {"method": "r²SCAN", "program": "dft", "energy_above_hull_meV_per_atom": 38, "magnetic_order": "antiferromagnetic", "kind_of_order_is_decided_in_this_method": false}, "notes_on_the_results": {"notes": ["It isn't an altermagnet, since a translation takes one spin's atoms to the other's, which makes the two spins' bands the same at every k-point. None of the orders that were searched is one.", "The remaining notes are on the crystal's structure and ground state.", "Its orders lie further apart than couplings of spins could put them, mostly by their fillings of the 5f orbitals, so the order is in doubt."]}}